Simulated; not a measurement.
{"formula": "YMg5Rh2", "space_group": "Immm", "property": "Bader charges", "method": {"name": "r²SCAN, with Bader's analysis of the density", "program": "our DFT code", "known_error": "In our tests on over 100 crystals, our DFT code's and VASP's mean charges of an element differed by 0.01 e in the median, and by about 0.3 e at most, in perchlorates, where our DFT code's match a calculation with all the electrons."}, "notes": ["Sites are numbered by element in the order of the structure's list, and are given only where an element's atoms differ by 0.05 e or more.", "A Bader charge is not an oxidation state: in a salt it's usually smaller, and in an alloy it also counts how the atoms share the space.", "Our own script averages the atoms' charges, and gives any maximum of the density on a bond between two like atoms of a non-metal or metalloid to those atoms.", "Electrons between the atoms, as in an electride, count as an atom's unless the density has a maximum there."], "values": {"mean_charges_e": {"Y": 1.66, "Mg": 1.28, "Rh": -4.04}, "charges_of_unlike_sites_e": {"Mg1": 1.21, "Mg2": 1.3}, "mean_basin_volumes_Å3": {"Y": 18.2, "Mg": 9.2, "Rh": 49.4}}, "structure": {"cell": {"a": 4.173, "b": 8.228, "c": 9.493}, "sites": [["Y", "2a", 0, 0, 0], ["Mg", "2d", 0.5, 0, 0.5], ["Mg", "8l", 0, 0.1814, 0.332], ["Rh", "4j", 0.5, 0, 0.2228]], "relaxed_in": "r²SCAN", "starting_structure": "a calculated one from the Alexandria database"}, "ground_state": {"method": "r²SCAN", "program": "our DFT code", "energy_above_hull_meV_per_atom": 68, "magnetic_order": "none"}, "run_times": {"this_property": ["Our DFT code, r²SCAN single point with Bader charges (8 atoms, 576 k-points): 17 s on 4 vCPUs (AMD EPYC)."]}}